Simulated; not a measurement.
{"step": "Al(C2H5)F2* → AlF2* + C2H5*", "face": "NiAl(110)", "about": "Part of a network of reactions for the thermal atomic layer deposition of NiAl on itself. The slab was cut from the crystal at rev-vdW-DF2's lattice (a = 2.881 Å), and is 6.2 Å thick, with its lowest 50% of atoms held and Al and Ni outermost. In rev-vdW-DF2 it had the lowest surface energy of 8 endings of 5 low-index faces that aren't polar, each in its smallest cell, at chemical potentials midway between those of the film's equilibria with its two neighbouring solids. In rev-vdW-DF2's tests of this slab with Cl, CO and an adatom, a finer k-mesh than the energies' moved an energy of adsorption by up to 0.02 eV (1.2%), a wider cell (where the site was the same) by 0.01 eV (1.1%), and more held layers by 0.04 eV (2.9%), where the percentages are of those energies' mean size.", "method": "Plane-wave PAW DFT in our DFT code. rev-vdW-DF2 made the structures and vibrations, from starts that learned potentials proposed, and r²SCAN+rVV10, optB88-vdW and RPBE are single points on those structures. optB88-vdW is close kin to rev-vdW-DF2, so their agreement shows little, and RPBE has no dispersion, so it binds large fragments too weakly. A star marks what is adsorbed. Each fragment is alone in its cell on a clean face, where a film that grows is crowded and rough. Energies are electronic, with no zero-point energy unless they say so. The slab is Al32Ni32, with its lowest 32 atoms held, in a cell of 0.94 nm² by 25 Å, with a dipole correction. Its k-mesh is 2×2 shifted for structures and 3×3 for energies, which are extrapolated from a Gaussian smearing of 0.2 eV. Each energy had a search for lower electronic states. rev-vdW-DF2's also tested for a magnet, and the other methods have spin only where it found one. Wavenumbers are with the slab held still, so by the reduced mass the stretch of a bond to one of its atoms is too low, by up to about half where that atom is much the lighter. Reactants and products are each at their lowest found, and apart, from runs that aren't among those timed here. Free molecules and solids were relaxed in rev-vdW-DF2 too, in cells and meshes of their own, and each method has one cutoff for them and the slab. Atoms count as bonded within 1.22 times the sum of their covalent radii plus 0.1 Å, and hollows of different stacking aren't told apart.", "search": "The learned potential PET-MAD began 18 scans and 40 guesses with the bonds half made, and refined the lowest, which it also tried at 24 other places. Another learned potential climbed from 32 copies of the lowest tops. DFT tried 4 of the lowest paths, and a lower one may exist. Moves between sites and conformers are taken to be faster than the step. One calculator jumped between all these structures, which is the likely cause of any warning on its trajectory's energy.", "known_errors": ["Against 15 barriers of small molecules on Ru, Rh, Ir and NiAl, derived from measurements (three are those of functionals that match molecular beams, one of them RPBE), the mean absolute error was 0.41 eV (46% of the mean size) in rev-vdW-DF2, 0.50 (55%) in r²SCAN+rVV10, 0.35 (39%) in optB88-vdW and 0.16 (18%) in RPBE. On average rev-vdW-DF2 put the 7 from the gas 0.56 eV (77%) too low, the 5 splittings on the surface 0.29 eV (31%) too low and the 3 recombinations 0.28 eV (22%) too high. In rev-vdW-DF2, 29 differences between them of over 0.2 eV (0.87 on average) were 58% off, and 86% had the right sign. So rev-vdW-DF2 missed our pass mark (0.2 eV and 25%, with differences under 50% off and 85% right in sign). RPBE met it. Trends between faces are barely tested. No measured case had a halogen, a precursor or a large ligand, or was on Mo or a silicide.", "In all 26 whole reactions that were checked against tabulated enthalpies (of metal halides, carbonyls and RuO₄), all four methods put the way from the gaseous precursor to the film too far uphill, by a mean 1.6 to 1.9 eV a molecule (47% to 57% of the mean size). Their spread doesn't show this error, and how it's shared among the steps is unknown.", "A random 162 steps were searched again on PET-MAD alone, about three times as hard and from another seed. In rev-vdW-DF2 its top was over 0.1 eV lower (about 14% of a typical barrier) in 24, and that much higher in 11. Only 10 of the lower ones were converged saddles that lead to the products, and those were at most 0.5 eV lower.", "As a test of the program alone, VASP made r²SCAN+rVV10 single points on the same structures for 1099 steps of smaller fragments without spin. Its barriers differed from our DFT code's by a mean 0.004 eV (0.6% of their mean size), and by at most 0.03."], "outcome": "The top is a saddle that was converged on DFT's forces, with a negative curvature along its mode. DFT relaxations from its two sides gave the structures before and after it. Those could stop at 0.05 eV/Å, so either may be a shelf and no true minimum.", "top_above_the_reactants_eV": {"rev-vdW-DF2": 0.82, "r²SCAN+rVV10": 0.87, "optB88-vdW": 0.84, "RPBE": 0.9, "range": "0.08 eV, 9% of their mean size (0.05 eV without RPBE)"}, "top_above_the_free_molecule_eV": {"rev-vdW-DF2": -1.01, "r²SCAN+rVV10": -1.26, "optB88-vdW": -1.06, "RPBE": -0.07, "range": "1.19 eV, 140% of their mean size (0.25 eV without RPBE)", "signs": "agree"}, "reaction_energy_eV": {"rev-vdW-DF2": 0.65, "r²SCAN+rVV10": 0.73, "optB88-vdW": 0.69, "RPBE": 0.65, "range": "0.08 eV, 12% of their mean size (0.08 eV without RPBE)", "signs": "agree"}, "rates": {"about": "By transition-state theory, at kT/h over the highest in free energy of the top and the two sides, with no tunnelling, diffusion or count of equivalent paths. Where two fragments meet, a constant is per site, and is to be multiplied by both coverages. The adsorbate's atoms vibrate harmonically on a rigid slab, with imaginary modes and those under 50 cm⁻¹ raised to that, which understates the entropy of what is loosely bound.", "°C": [200, 300, 400], "forward": {"rev-vdW-DF2_zero_point_change_to_the_top_eV": -0.03, "rev-vdW-DF2_prefactor_over_the_top_at_300_°C_per_s": "3.8e+12", "log10_rate_constant_per_s": {"rev-vdW-DF2": [4.1, 5.6, 6.7], "r²SCAN+rVV10": [3.6, 5.2, 6.3], "optB88-vdW": [3.9, 5.4, 6.5], "RPBE": [3.3, 4.9, 6.1], "range": [0.8, 0.7, 0.6], "range_without_RPBE": [0.5, 0.4, 0.4]}}, "backward": {"rev-vdW-DF2_zero_point_change_to_the_top_eV": 0.0, "rev-vdW-DF2_prefactor_over_the_top_at_300_°C_per_s": "8.6e+11", "log10_rate_constant_per_s": {"rev-vdW-DF2": [10.2, 10.5, 10.7], "r²SCAN+rVV10": [10.5, 10.8, 10.9], "optB88-vdW": [10.3, 10.6, 10.8], "RPBE": [9.4, 9.8, 10.1], "range": [1.1, 1.0, 0.8], "range_without_RPBE": [0.3, 0.3, 0.2]}}, "from_the_gas": {"about": "Of an ideal gas that is trapped at every collision, and then either leaves or takes this step, on 15 sites a nm².", "collisions_per_site_and_s_at_10_Pa": [8300.0, 7600.0, 7000.0], "log10_chance_per_collision": {"rev-vdW-DF2": [0.0, 0.0, 0.0], "r²SCAN+rVV10": [0.0, 0.0, 0.0], "optB88-vdW": [0.0, 0.0, 0.0], "RPBE": [-5.1, -5.1, -5.1], "range": [5.1, 5.1, 5.1], "range_without_RPBE": [0.0, 0.0, 0.0]}}}, "in_rev-vdW-DF2": {"apart": {"Al(C2H5)F2*": "Al to 2 Al and 1 Ni; F to 1 Al (×2)", "AlF2*": "Al to 2 Al and 2 Ni; F to 1 Al", "C2H5*": "C to 1 Al"}, "along_the_path": {"before": {"eV_against_the_top_on_the_structures_mesh": -0.7, "parting_Al1–C2_Å": 1.96, "bonded": "Al to 2 Al and 1 Ni; F to 1 Al (×2)"}, "top": {"eV_against_the_top_on_the_structures_mesh": 0.0, "parting_Al1–C2_Å": 2.8, "bonded": "Al to 3 Al and 1 Ni; C to 1 Al; F to 1 Al"}, "after": {"eV_against_the_top_on_the_structures_mesh": -0.15, "parting_Al1–C2_Å": 3.75, "bonded": "Al to 2 Al and 2 Ni; C to 1 Al; F to 1 Al"}}, "at_the_top": {"bonds_to_the_slab_Å": {"Al1–Ni(s)": [2.26], "Al1–Al(s)": [2.8, 3.11, 3.16], "C2–Al(s)": [2.08], "F10–Al(s)": [1.96]}, "own_bonds_Å": {"C2–C5": 1.53, "Al1–F9": 1.66, "Al1–F10": 1.79}, "bader_charge_e": -0.35, "bader_charges_e": {"Al1": 2.15, "C2": -0.6, "C5": 0.03, "F9": -0.87, "F10": -0.95}, "work_function_eV": {"clean": 4.89, "with_it": 5.14}, "d_band_centre_of_the_bonded_atoms_when_clean_eV": -1.53, "largest_move_of_a_slab_atom_Å": 0.34, "wavenumbers_cm-1": "87i 57 70 87 108 146 162 191 216 231 239 323 392 537 557 819 863 933 978 1158 1185 1355 1387 1428 1440 2793 2908 2920 2980 2989", "structure_Å": "Al1 0.00 0.00 1.95; C2 -2.66 -0.75 2.41; H3 -3.00 -1.79 2.54; H4 -1.70 -0.77 2.99; C5 -3.61 0.23 3.10; H6 -4.63 0.13 2.70; H7 -3.30 1.28 2.94; H8 -3.65 0.06 4.19; F9 0.67 -0.38 3.42; F10 -0.77 1.61 2.02; Al(s) -1.00 1.84 0.09; Al(s) -2.59 -0.61 0.34; Al(s) 2.40 -0.60 -0.02; Ni(s) -0.05 -0.61 -0.22"}}, "notes": ["No barrier was sought between the gas and its adsorbed state."], "run_times": ["a search for a fragment's poses with the learned potential PET-MAD (74 atoms): 704 s on 16 vCPUs (AMD EPYC).", "a search for a step's saddles with the learned potential PET-MAD (74 atoms): 1,464 s on 16 vCPUs (AMD EPYC).", "rev-vdW-DF2 search for a saddle and its ends in our DFT code, with the learned potential PET-MAD choosing the steps, 2 runs (74 atoms): 454 to 788 s each on 16 vCPUs (AMD EPYC).", "rev-vdW-DF2 relaxation of a slab in our DFT code (64 atoms): 23 s on 16 vCPUs (AMD EPYC).", "rev-vdW-DF2 single point on a slab in our DFT code, with a search for lower electronic states, 3 runs (64 to 74 atoms): 12 to 235 s each on 16 vCPUs (AMD EPYC, Intel Xeon).", "r²SCAN+rVV10 single point on a slab in our DFT code, with a search for lower electronic states, 2 runs (64 to 74 atoms): 68 to 129 s each on 16 vCPUs (AMD EPYC).", "optB88-vdW single point on a slab in our DFT code, with a search for lower electronic states, 2 runs (64 to 74 atoms): 25 to 60 s each on 16 vCPUs (AMD EPYC).", "RPBE single point on a slab in our DFT code, with a search for lower electronic states, 2 runs (64 to 74 atoms): 17 to 36 s each on 16 vCPUs (AMD EPYC).", "searches for saddles and their ends with a learned potential, and not DFT (74 atoms): 24 s on one shared H100.", "rev-vdW-DF2 force constants of an adsorbate by finite differences in our DFT code, 2 runs (74 atoms): 361 to 392 s each on 16 vCPUs (AMD EPYC)."]}